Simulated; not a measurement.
{"formula": "CsPmSnS3", "space_group": "P2_1/m", "property": "effective masses", "method": {"name": "r²SCAN+rVV10 without spin–orbit coupling or phonons, as the bare bands' conductivity masses, averaged over each edge's carriers at 300 K", "program": "Our DFT code and BoltzTraP2 26.3.1", "known_error": "We have no test with 4f electrons in the core, and in our tests against HSE06 with spin–orbit coupling, r²SCAN's mean masses were 8% off for the electrons of 12 semiconductors and 13% off for the holes of nine, which were mostly too light."}, "notes": ["A carrier's mass is the harmonic mean over directions.", "The distance to the next band is the least at one k-point, among the states within 0.1 eV of the edge.", "Spin–orbit coupling on its heavy atoms can change the masses markedly.", "Real 4f levels, which are left out, can lie within the gap, and then take the place of a band edge.", "Values are capped at 50 mₑ. A heavier mass is only rough, and the interpolation's noise can make it far too light.", "Coordinates of k are in the reciprocal axes of the conventional cell.", "The remaining notes are on the crystal's structure and ground state.", "Pm is calculated as trivalent, with its 4f electrons held in the core, so their moment and levels are left out. Its PAW file is pslibrary's, regenerated with an added f projector that was set by agreement with VASP.", "The gap in r²SCAN+rVV10 is typically 20 to 30% too narrow, by our tests.", "The ground state's values with spin–orbit coupling are our DFT code's without it, plus the changes that VASP finds in r²SCAN, since our DFT code can't add it with our PAW files that hold 4f electrons in the core."], "values": {"electron_mass_mₑ": 0.53, "electron_masses_by_direction_mₑ": {"along b": 0.2, "at 10° from a": 2.7, "at 10° from the normal to the ab plane": 3.1}, "electron_density_of_states_mass_mₑ": 0.95, "effective_density_of_conduction_states_at_300_K_per_cm3": 2.3e+19, "conduction_bottom_at": "Γ", "distance_to_the_next_conduction_band_eV": 0.48, "hole_mass_mₑ": 1.4, "hole_masses_by_direction_mₑ": {"along b": 0.6, "along [101]": 2.4, "at 16° from [10−1]": "over 50"}, "hole_density_of_states_mass_mₑ": 4.9, "effective_density_of_valence_states_at_300_K_per_cm3": 2.7e+20, "valence_top_at": "near k = (0.46, 0.09, −0.45)", "distance_to_the_next_valence_band_eV": 0.89}, "structure": {"cell": {"a": 8.838, "b": 4.096, "c": 11.434, "beta": 109.34}, "sites": [["Cs", "2e", 0.2315, 0.25, 0.2662], ["Pm", "2e", 0.6402, 0.25, 0.1488], ["Sn", "2e", 0.1455, 0.25, 0.5636], ["S", "2e", 0.1211, 0.25, 0.7764], ["S", "2e", 0.5881, 0.25, 0.8967], ["S", "2e", 0.6567, 0.25, 0.4045]], "relaxed_in": "r²SCAN+rVV10", "starting_structure": "a calculated one from the Alexandria database"}, "ground_state": {"method": "r²SCAN+rVV10", "program": "our DFT code", "energy_above_hull_meV_per_atom": 27, "magnetic_order_without_4f_moments": "none"}, "notes_on_the_results": {"notes": ["Holes, whose edge lies at a point near k = (0.46, 0.09, −0.45): 0.60 mₑ along b, 2.41 along [101] and 100 at 16° from [10−1], with a harmonic mean of 1.43. Their density-of-states mass, with all bands and valleys, is 4.88 mₑ. At the edge's own wavevector, the next band lies 1.25 eV lower. Among the states within 0.1 eV of the edge, that vertical distance falls to about 0.89 eV."]}, "run_times": {"this_property": ["Our DFT code, r²SCAN+rVV10 single point with band energies, 6 runs (12 atoms, 30 k-points): from 6 s (bands at 44 k-points) to 38 s (bands at 191 k-points) on 16 vCPUs, summing to 2.1 min.", "Our DFT code, r²SCAN+rVV10 single point with band energies (12 atoms, 30 k-points, bands at 1 k-point): 15 s on 4 vCPUs (Intel Xeon).", "BoltzTraP2, band interpolation and Boltzmann transport (12 atoms, 2 bands, 703 irreducible k-points): 17 s on 4 vCPUs (Intel Xeon).", "Together these used 35 vCPU-minutes."]}}